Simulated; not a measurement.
{"formula": "NiRu2B2", "space_group": "P4/mbm", "property": "plasma frequency and Fermi velocity", "method": {"name": "r²SCAN", "program": "The DFT code and BoltzTraP2 26.3.1", "known_error": "In our tests on 28 metals, its plasma frequencies missed the measured ones by 13% in the median and were mostly too high, most of all in the magnets Fe and FeSn, at 1.7 and 2.6 times the measured."}, "notes": ["BoltzTraP2 interpolated the bands from 490 irreducible k-points. The sums over the Fermi surface are at 300 K, without spin–orbit coupling. The plasma frequency is Drude's, unscreened. All electrons are taken to have one mean free path λ, which isn't calculated. Correlations that make electrons heavier are left out."], "values": {"plasma_frequency_eV": 3.87, "rms_fermi_velocity_1e5_m_per_s": 2.99, "resistivity_times_mean_free_path_1e-16_ohm_m2": 11.0, "lowest_plasma_frequency_eV": 3.82, "highest_plasma_frequency_eV": 3.97, "resistivity_times_mean_free_path_along_best_axis_1e-16_ohm_m2": 9.8, "resistivity_times_mean_free_path_along_worst_axis_1e-16_ohm_m2": 11.7}, "structure": {"cell": {"a": 5.362, "c": 3.349}, "sites": [["Ni", "2a", 0, 0, 0], ["Ru", "4h", 0.1746, 0.6746, 0.5], ["B", "4g", 0.3777, 0.8777, 0]], "relaxed_in": "r²SCAN", "starting_structure": "a calculated one from the Alexandria database"}, "ground_state": {"method": "r²SCAN", "program": "dft", "energy_above_hull_meV_per_atom": 81, "magnetic_order": "none"}, "notes_on_the_results": {"notes": ["The plasma frequency is 3.82 eV in the ab plane and 3.97 along c, with a root mean square of 3.87. On their own k-mesh, these sums have 0.62 states per eV and atom at the Fermi level.", "The resistivity times λ is 11.7 × 10⁻¹⁶ Ω m² in the ab plane and 9.80 along c, with a harmonic mean of 11.0."]}, "run_times": {"this_property": ["r²SCAN single point with band energies (10 atoms, 448 k-points, bands at 90 k-points): 17 s on 4 vCPUs (Intel Xeon).", "r²SCAN single point with band energies, 4 runs (10 atoms, 448 k-points): from 5 s (bands at 490 k-points) to 14 s (bands at 320 k-points) on 16 vCPUs, summing to 38 s.", "BoltzTraP2, band interpolation and Boltzmann transport, 3 runs (10 atoms, 6 bands): from 4 s (90 irreducible k-points) to 8 s (490 irreducible k-points) on 4 vCPUs (AMD EPYC), summing to 17 s.", "Together these used 12 vCPU-minutes."]}}